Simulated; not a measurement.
{"formula": "NaAg2PuCl6", "space_group": "R-3", "property": "band gap", "method": {"name": "HSE06, without phonons or spin–orbit coupling", "program": "dft", "known_error": "We have no test on such magnets, and in our tests on four magnetic dioxides of actinides HSE06 missed the measured gap by 0.3 eV on average."}, "notes": ["Spin–orbit coupling, which is left out, splits a partly filled f shell, and may change this gap markedly.", "Coordinates of k are in the reciprocal axes of the conventional cell.", "The remaining notes are on the crystal's structure and ground state.", "A partly filled 5f shell has several states in r²SCAN, and a calculation can end in one that is up to 0.1 eV per atom above the lowest, with another gap and another ranking of the magnetic orders.", "r²SCAN puts the filled 5f levels of plutonium too high and the empty ones too low, so the real gap may be much wider than r²SCAN's, as it was by 1.5 to 2 eV in our tests of three dioxides.", "r²SCAN+rVV10 can choose the wrong magnetic order, or give one to a crystal that really has none."], "caution": "The crystal's structure or ground state is in some doubt; see the notes after the results.", "values": {"band_gap_eV": 3.54, "gap_type": "direct", "valence_top_at": "zone-boundary point k = (0.5, 0, 0.5)", "conduction_bottom_at": "zone-boundary point k = (0.5, 0, 0.5)", "least_direct_gap_eV": 3.54, "band_gap_with_spin_orbit_eV": null}, "structure": {"cell": {"a": 6.807, "c": 19.228}, "sites": [["Na", "3a", 0, 0, 0], ["Ag", "6c", 0, 0, 0.3144], ["Pu", "3b", 0, 0, 0.5], ["Cl", "18f", 0.0104, 0.3225, 0.5863]], "relaxed_in": "r²SCAN+rVV10", "starting_structure": "a calculated one from the Alexandria database"}, "ground_state": {"method": "r²SCAN+rVV10", "program": "dft", "energy_above_hull_meV_per_atom": 46, "band_gap_eV": 1.06, "band_gap_with_spin_orbit_eV": 0.92, "magnetic_order": "ferromagnetic", "kind_of_order_is_decided_in_this_method": false}, "notes_on_the_results": {"notes": ["Both edges belong to the majority spin.", "The valence bands are as high at the zone-boundary point k = (0, 0.5, 1), to within 0.01 eV.", "HSE06 with spin–orbit coupling isn't set up here for magnets. The change that the coupling makes in r²SCAN+rVV10 would leave a gap of 3.40 eV, but what it does to this partly filled shell there needn't hold in HSE06.", "The remaining notes are on the crystal's structure and ground state.", "The ground state's moments on plutonium are the spins alone, without the orbital moments that spin–orbit coupling brings. The real moments on plutonium, and their order, may be quite different, or they may vanish.", "The magnetic order is undecided, since the lowest states are too close to rank with confidence.", "A distortion to a lower symmetry strains the crystal by up to 0.4% and shifts atoms by up to 0.01 Å, which is averaged out in the structure that is given."]}, "run_times": {"this_property": ["HSE06 single point with band energies, 2 runs (10 atoms, 3×3×3 k-mesh, bands at 7 k-points, spin-polarised): 4.5 to 6.2 min each on 16 vCPUs (Intel Xeon).", "PBEsol+U single point, 3 runs (10 atoms, 12 k-points, spin-polarised): 12 to 65 s each on 4 vCPUs (Intel Xeon), summing to 2.0 min.", "PBEsol+U search for the lowest filling of the orbitals (10 atoms, 12 k-points, spin-polarised, light settings): 91 s on 4 vCPUs (Intel Xeon).", "Together these used 3.1 vCPU-hours."]}}